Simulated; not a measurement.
{"formula": "CrTiO4", "space_group": "P2_1/c", "property": "magnetic moments under pressure", "method": {"name": "r²SCAN+U (U = 1 eV on Cr and 1.4 eV on Ti), from cells of slightly less and more volume with the shape and atoms relaxed, at 0 K", "program": "dft", "known_error": "In our tests of r²SCAN on three strongly magnetic metals, the net moment's fall with pressure was within 12% of the measured one in two of them, but three times too small in YFe₂, and in 29 crystals whose d ln m/d ln V was 1 or more, another meta-GGA found no magnetic order in half, and typically differed by a factor of two in the rest."}, "notes": ["The remaining notes are on the crystal's structure and ground state.", "r²SCAN+U can choose the wrong magnetic order, or give one to a crystal that really has none."], "caution": "The crystal's structure or ground state is in some doubt; see the notes after the results.", "structure": {"cell": {"a": 5.387, "b": 4.504, "c": 5.369, "beta": 113.5}, "sites": [["Cr", "2a", 0, 0, 0], ["Ti", "2d", 0.5, 0, 0.5], ["O", "4e", 0.1459, 0.2048, 0.3473], ["O", "4e", 0.3452, 0.6932, 0.649]], "relaxed_in": "r²SCAN+U (U = 1 eV on Cr and 1.4 eV on Ti)", "starting_structure": "a calculated one from the Alexandria database"}, "values": {"log_moment_slope_with_log_volume": 1.15, "hydrostatic_bulk_modulus_GPa": 243}, "ground_state": {"method": "r²SCAN+U", "program": "dft", "energy_above_hull_meV_per_atom": 50, "magnetic_order": "ferromagnetic"}, "notes_on_the_results": {"notes": ["With 2% less and more volume (steps of 0.02 in ln V), and the shape and atoms relaxed, in the same magnetic order, the pressure changes by +5.09 and −4.61 GPa, which is a bulk modulus of 243 GPa. Each 1% of volume changes a by 0.35%, b by 0.37% and c by 0.33%, and the angles too.", "The integral of the spin density's size, which is 0.44 μB per atom, changes by −2.12% when squeezed and by +2.47% when stretched, so d ln m/d ln V is 1.15. The net moment doesn't change.", "The remaining notes are on the crystal's structure and ground state.", "The crystal comes out as a metal with its U, which suits insulators: a U favours moments, and an order of charges or orbitals that would open a gap can be missed."]}, "run_times": {"this_property": ["r²SCAN+U relaxation in a fixed cell, 7 runs (12 atoms, 756 k-points, spin-polarised): from 23 s (1 step) to 59 s (4 steps) on 16 vCPUs (AMD EPYC), summing to 5.2 min."]}}